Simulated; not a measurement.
{"formula": "C8H20Cu3N2O14P4", "space_group": "P-1", "property": "magnetic ground state among collinear orders", "method": {"name": "r²SCAN+rVV10", "program": "dft", "known_error": "On insulators without a U in our tests, it told rightly whether a magnet has a net moment or is an antiferromagnet in 124 of 135, missed measured ordered moments by 0.4 μB on average, and gave an order to 9 of 22 that really have none. Its competing phases and elements may have used one too. Put on one zero, their energies agreed within 0.13 meV per atom in nine of ten, but about one magnetic run in fifty ended in another state."}, "notes": ["The moments are spins alone, and a site's is that within a sphere whose radius is about 0.4 of its atom's shortest bond.", "A label such as Cu1 counts that element's sites, in the structure's order.", "r²SCAN binds monovalent Cu in oxides too weakly against divalent Cu and the metal, by about 0.1 eV for each Cu atom in our test against measurement. So it makes Cu₂O unstable against CuO and Cu, though the real one is stable.", "Without a U, the gap in r²SCAN+rVV10 of a compound with moments on an open d shell can be several times too narrow."], "caution": "Some of these results are doubtful; see the notes after them.", "values": {"magnetic_order": "ferrimagnetic", "kind_of_order_is_decided_in_this_method": false, "net_moment_μB_per_formula_unit": 1.0, "magnetisation_T": 0.025, "site_moments_μB": {"Cu1": -0.68, "Cu2": 0.7, "O1": 0.06, "O2": -0.05, "O3": 0.05, "O4": -0.05, "O5": 0.04, "O7": 0.05}, "list_of_orders": [{"order": "spins opposed in none of the Cu1–Cu2 pairs at 4.36 Å, all of the Cu2–Cu2 pairs at 4.38 Å, all at 4.65 Å and all at 6.02 Å", "energy_meV_per_magnetic_atom": -10.6}, {"order": "spins opposed in none of the Cu1–Cu2 pairs at 4.36 Å, all of the Cu2–Cu2 pairs at 4.38 Å, all at 4.65 Å and none at 6.02 Å", "energy_meV_per_magnetic_atom": -10.6}, {"order": "the ground state's order (spins opposed in all of the Cu1–Cu2 pairs at 4.36 Å, none of the Cu2–Cu2 pairs at 4.38 Å, none at 4.65 Å and none at 6.02 Å)", "energy_meV_per_magnetic_atom": -10.2}, {"order": "parallel spins", "energy_meV_per_magnetic_atom": 0}]}, "structure": {"cell": {"a": 6.958, "b": 8.062, "c": 9.111, "alpha": 112.83, "beta": 90.88, "gamma": 93.3}, "sites": [["N", "2i", 0.3491, 0.6151, 0.0722], ["H", "2i", 0.1697, 0.4236, 0.8889], ["H", "2i", 0.1924, 0.4357, 0.582], ["H", "2i", 0.2707, 0.7258, 0.0811], ["H", "2i", 0.2958, 0.572, 0.159], ["H", "2i", 0.3568, 0.5359, 0.8253], ["H", "2i", 0.4006, 0.2495, 0.965], ["H", "2i", 0.4333, 0.2219, 0.7636], ["H", "2i", 0.4808, 0.1776, 0.2142], ["H", "2i", 0.4662, 0.839, 0.6016], ["H", "2i", 0.5217, 0.3772, 0.3895], ["Cu", "1a", 0, 0, 0], ["Cu", "2i", 0.1467, 0.7667, 0.5001], ["C", "2i", 0.2473, 0.2333, 0.3789], ["C", "2i", 0.321, 0.4727, 0.9087], ["C", "2i", 0.4448, 0.3178, 0.8871], ["C", "2i", 0.4593, 0.2385, 0.3422], ["P", "2i", 0.1037, 0.3521, 0.2843], ["P", "2i", 0.1422, 1, 0.3042], ["O", "2i", 0.0719, 0.9893, 0.6626], ["O", "2i", 0.1011, 0.2495, 0.1041], ["O", "2i", 0.0964, 0.6405, 0.6443], ["O", "2i", 0.1739, 0.9221, 0.1228], ["O", "2i", 0.2018, 0.5413, 0.3257], ["O", "2i", 0.221, 0.3079, 0.5477], ["O", "2i", 0.2544, 0.8928, 0.3776]], "relaxed_in": "r²SCAN+rVV10", "starting_structure": "a measured one from the Crystallography Open Database"}, "ground_state": {"method": "r²SCAN+rVV10", "program": "dft", "energy_above_hull_meV_per_atom": 164}, "notes_on_the_results": {"notes": ["By their coarse meshes of k-points, the list's energies can be several meV off.", "The magnetic order is undecided, since the lowest states are too close to rank with confidence. One of them has opposed spins and no net moment, and the values are for another. Spins are opposed in all of the Cu1–Cu2 pairs at 4.36 Å and in none of the Cu2–Cu2 pairs at 4.38 Å.", "No state is clearly lower than this one, of those found from 18 collinear starts. The list's distances and energies, per Cu, are from rougher runs with fewer k-points, on the structure relaxed from parallel spins. With the two compared states relaxed and with the full k-points, this state lies 10.3 meV per Cu below parallel spins. The list leaves out further states, from −10.2 up."]}}